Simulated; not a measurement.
{"formula": "Sr6ScAl(BO3)6", "space_group": "R-3", "property": "point defect", "of": {"defect": "Gd on Sr's site"}, "method": {"name": "r²SCAN supercell at one k-point, searched from several starting structures in PBEsol, relaxed in VASP, given its energies by single points in our DFT code, corrected for its size, and set against HSE06's band edges, with the 4f electrons of Gd held in the core, as many as Gd³⁺ has, but only in VASP", "program": "VASP 6.6.1 for the supercells' structures, with our DFT code for their energies, our DFT code for the band edges and the permittivity, and pydefect 0.10.1 for the correction", "known_error": "This sort of defect wasn't checked systematically, but donors' levels deeper than 0.1 eV were 0.4 eV from measured ones on average, and anion vacancies' 0.6 eV; any level at which the 4f shell of Gd gains or loses an electron is missing, and so is any charge that needs one; formation energies were 0.5 eV off for Schottky and Frenkel pairs, nearly all in halides, and a like calculation of neutral oxygen vacancies was 0.8 eV off. All those tests but the oxygen vacancies' had VASP's energies for the supercells, and not our DFT code's. The cells weren't relaxed again in our DFT code, which would usually change the energies only slightly. A capture's relaxation and emission peak are more sensitive to that."}, "notes": ["Charges from +1 to −1 were calculated, in a supercell of 128 atoms whose images lie 12.0 Å apart. There, at one mean-value k-point, away from Γ, VASP relaxed eleven defect structures with PBEsol, and then, with r²SCAN, the best at each charge that the defect held. A relaxation stops, often at its first step in the second functional, once it is predicted to gain under 4 meV more in the first or 8 meV in the second, and that gain is counted. One that runs out of steps may have up to 50 meV left. The size correction (after Kumagai and Oba) uses a static permittivity of 9.9 to 10.5 by axis.", "The remaining notes are on the crystal's structure and ground state.", "The gap in r²SCAN is typically 20 to 30% too narrow, by our tests."], "structure": {"cell": {"a": 12.04, "c": 9.002}, "sites": [["Sr", "18f", 0.0401, 0.4727, 0.305], ["Sc", "3a", 0, 0, 0], ["Al", "3b", 0, 0, 0.5], ["B", "18f", 0.056, 0.1864, 0.2388], ["O", "18f", 0.0108, 0.2643, 0.1914], ["O", "18f", 0.0279, 0.8754, 0.1428], ["O", "18f", 0.0439, 0.1501, 0.3862]], "relaxed_in": "r²SCAN", "starting_structure": "a calculated one from the Materials Cloud three-dimensional crystals database, as copied in the data set Massive Atomic Diversity"}, "values": {"host_band_gap_eV": 6.89, "stable_charges": [1, 0, -1], "transition_levels": [{"charges": "+1/0", "above_valence_band_eV": 5.69, "below_conduction_band_eV": 1.2}, {"charges": "0/-1", "above_valence_band_eV": 5.84, "below_conduction_band_eV": 1.06}], "formation_energy_with_fermi_level_at_valence_band_top_eV": {"+1": -3.49, "0": 2.2, "-1": 8.04}, "formation_energy_with_fermi_level_in_mid_gap_eV": -0.04, "growth_for_these_energies": {"favours_the_defect": "most", "chemical_potentials_from_elements_at_0_K_eV": {"Gd": -2.57, "Sr": -2.03}, "in_equilibrium_with": ["solid Sr₃(BO₃)₂ from the Materials Project", "solid Sr₃Sc(BO₃)₃ from the Materials Project", "solid SrB₆ from the Materials Project", "solid GdBO₃ from the Materials Project", "solid Gd₃Sc₂Al₃O₁₂ from the Materials Project"]}, "unpaired_electrons_outside_4f_shells": {"+1": 0, "0": 1, "-1": 0}, "capture_of_a_carrier": {"charge_before": 0, "captures": "hole", "zero_phonon_line_eV": 5.69, "relaxation_energy_eV": 1.9, "mean_phonon_energy_meV": 85, "huang_rhys_factor": null, "classical_barrier_to_nonradiative_capture_eV": 1.9, "emission_peak_if_radiative_eV": 3.79, "emission_width_at_300_K_eV": 0.98}}, "ground_state": {"method": "r²SCAN", "program": "our DFT code", "energy_above_hull_meV_per_atom": 0, "magnetic_order": "none"}, "notes_on_the_results": {"notes": ["Aligned by the mean electrostatic potential, HSE06's valence-band top lies 0.85 eV below r²SCAN's, and its conduction-band bottom 0.62 eV above r²SCAN's, whose gap is 5.41 eV with the supercell's settings. Unless it is said below, a deep level stays put while those edges move, so its depth changes by that edge's shift.", "The formation energies and levels are from single points in our DFT code with r²SCAN, at the same k-point, on the structures that VASP relaxed: the perfect cell's and the defect's at charges of +1, 0 and −1. The elements' energies are our DFT code's too, as the chemical potentials are. The structures, the spins, the orbitals that decide which states count and the relaxation that follows a capture are VASP's. So are r²SCAN's own gap and band edges above, and the energy by which the perfect crystal traps a carrier, which therefore compares only roughly with the energies here. In our DFT code, Gd's seven 4f electrons are in the valence, with their spins parallel to any others.", "At a charge of +1, it has 9 O at 2.40 to 2.72 Å and 3 B at 2.77 to 2.98 Å, where Sr had 9 O at 2.52 to 2.78 Å and 3 B at 2.87 to 3.02 Å. At a charge of 0, with one unpaired electron and 63% of the atoms' spin on one Gd and one B, it has 8 O at 2.37 to 2.80 Å and 3 B at 2.61 to 3.10 Å, where Sr had 9 O at 2.52 to 2.78 Å and 3 B at 2.87 to 3.02 Å (of which 1 O is now 3.18 Å away), and lies 0.3 Å off the site. At a charge of −1, it has 7 O at 2.28 to 2.66 Å and 2 B at 2.51 to 2.93 Å, where Sr had 9 O at 2.52 to 2.78 Å and 3 B at 2.87 to 3.02 Å (of which 1 B is now 3.19 Å away and 2 O are now 2.95 to 3.32 Å away), and lies 0.4 Å off the site.", "At a charge of 0 the defect can capture a hole from the valence-band top, which frees 5.69 eV. The atoms then move, and give 1.90 eV to phonons, so the emission peaks at 3.79 eV. Of that relaxation, 0.38 eV is the correction for the cell's size, mostly for the ions' polarisation beyond it. The motion and its forces are only those within the cell. By the forces that set off that motion, the phonons' mean energy is 85 meV, and so the Huang–Rhys factor is 22. That makes the band 0.95 eV wide at half its height in the cold, and 0.98 eV at 300 K. The two states' parabolas cross 1.9 eV up, which is the classical barrier to capture without light. Any error in HSE06's gap passes into these energies. Stiff modes rule the phonons' mean energy, and far softer ones may rule the atoms' motion, so that Huang–Rhys factor can't be trusted. This isn't the light of a transition within Gd's own d or f shells, which wasn't calculated. The hole is taken from its band's edge, though by this method it first traps itself in this crystal, by 0.92 eV, which would lower the zero-phonon line by as much. In our tests in GaN, this method's emission peaks were 0.15 to 0.9 eV too low.", "In VASP the 4f electrons of Gd are held in the core, so any band edge, level or trapping that they would bring is left out.", "O₂ is taken as no richer than at 1000 K and 1 bar, and all else is at 0 K. With the Fermi level less than 3.49 eV above the valence-band top its energy is below zero, so it would form until it had pushed the Fermi level back.", "By this method, the last electron at a charge of −1 is bound hardly more deeply, if at all, than one that traps itself in the perfect crystal, which gains 1.24 eV with its self-interaction avoided. So it may belong or pass to the host, and that charge may not be stable. The charge 0 is stable by only 0.07 eV, which is within this method's error, so it may not be stable at all. Only the nearest neighbours are listed, so longer bonds may be left out. HSE06 often makes so wide a gap too narrow, by a few tenths of an eV or, in the widest, by over 2 eV, so levels may lie further from one edge or both than is given, and one just inside the true gap may be missed. The edges' error also passes into the formation energies of charged states, and of those with a shallow or localised carrier."]}, "run_times": {"this_property": ["Our DFT code, r²SCAN single point (32 atoms, 3×3×3 k-mesh): 7 s on 4 vCPUs (Intel Xeon 6975P-C).", "Our DFT code, HSE06 single point with band energies (32 atoms, 3×3×3 k-mesh, bands at 4 k-points): 2.0 min on 16 vCPUs (AMD EPYC).", "Our DFT code, r²SCAN single point with band energies (32 atoms, 4×4×4 k-mesh, bands at 4 k-points): 4 s on 16 vCPUs (AMD EPYC).", "Our DFT code, r²SCAN DFPT Γ-point phonons, permittivity and Born charges with their ground state (32 atoms, 3×3×3 k-mesh, further k-points of its own for the field's response): 55 s on 16 vCPUs (AMD EPYC).", "pydefect, finite-size charge corrections, 13 runs: 2 to 4 s each on 4 vCPUs, summing to 38 s.", "Our DFT code, r²SCAN single point, 4 runs (128 atoms, 1 k-point): from 2.0 min to 4.8 min (spin-polarised, charged cell) on 4 vCPUs (Intel Xeon), summing to 16 min.", "Its runs, timed or not, include those on the perfect crystal, and any on an element, but not those behind its hull of competing phases."]}}